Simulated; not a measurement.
{"formula": "RbK3Cu2P2", "space_group": "Pm", "property": "band gap", "method": {"name": "HSE06, without phonons or spin–orbit coupling, but for the values that name the coupling", "program": "dft", "known_error": "In our tests on 80 compounds of Cu or Ag, HSE06 missed the measured gap by 0.35 eV on average, and was usually too narrow."}, "notes": ["Coordinates of k are in the reciprocal axes of the conventional cell."], "structure": {"cell": {"a": 6.032, "b": 5.714, "c": 6.351, "beta": 106.67}, "sites": [["Rb", "1a", 0, 0, 0], ["K", "1a", 0.3456, 0, 0.6722], ["K", "1b", 0.0764, 0.5, 0.3662], ["K", "1b", 0.7354, 0.5, 0.6958], ["Cu", "2c", 0.5428, 0.251, 0.1863], ["P", "1a", 0.7605, 0, 0.4259], ["P", "1b", 0.3216, 0.5, 0.9476]], "relaxed_in": "r²SCAN+rVV10", "starting_structure": "a calculated one from the Open Quantum Materials Database"}, "values": {"band_gap_eV": 1.86, "gap_type": "indirect", "valence_top_at": "zone-boundary point k = (0.5, 0, −0.5)", "conduction_bottom_at": "Γ", "least_direct_gap_eV": 1.91, "least_direct_gap_at": "Γ", "band_gap_with_spin_orbit_eV": 1.85}, "ground_state": {"method": "r²SCAN+rVV10", "program": "dft", "energy_above_hull_meV_per_atom": 3, "band_gap_eV": 1.28, "magnetic_order": "none"}, "notes_on_the_results": {"notes": ["The gap with spin–orbit coupling is HSE06's, less the 0.01 eV that the coupling takes from the gap in r²SCAN on this structure."]}, "run_times": {"this_property": ["HSE06 single point with band energies (8 atoms, 80 k-points, bands at 3 k-points): 39 s on 16 vCPUs (Intel Xeon).", "r²SCAN single point, 2 runs (8 atoms): 12 s (40 k-points) and 29 s (180 k-points) on 4 vCPUs (Intel Xeon).", "r²SCAN single point with band energies, 2 runs (8 atoms, 40 k-points): 14 s (bands at 10 k-points) and 25 s (bands at 111 k-points) on 4 vCPUs (Intel Xeon).", "r²SCAN+SOC single point with band energies (8 atoms, 40 k-points, with a search for the band edges over many further k-points): 53 s on 16 vCPUs (Intel Xeon).", "Together these used 30 vCPU-minutes.", "Of these, the runs added for a study of the band edges with spin–orbit coupling (methods run: r²SCAN, r²SCAN+SOC) used 19 vCPU-minutes.", "A calculation may also rest on runs that weren't added for it."]}}